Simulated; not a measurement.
{"formula": "Ca2Rh3Si5", "space_group": "C2/c", "property": "plasma frequency and Fermi velocity", "method": {"name": "r²SCAN", "program": "The DFT code and BoltzTraP2 26.3.1", "known_error": "In our tests on 28 metals, its plasma frequencies missed the measured ones by 13% in the median and were mostly too high, most of all in the magnets Fe and FeSn, at 1.7 and 2.6 times the measured."}, "notes": ["BoltzTraP2 interpolated the bands from 3857 irreducible k-points. The sums over the Fermi surface are at 300 K, without spin–orbit coupling. The plasma frequency is Drude's, unscreened. All electrons are taken to have one mean free path λ, which isn't calculated. Correlations that make electrons heavier are left out."], "structure": {"cell": {"a": 11.103, "b": 12.073, "c": 5.599, "beta": 118.87}, "sites": [["Ca", "8f", 0.2315, 0.1353, 0.2386], ["Rh", "4e", 0, 0.5022, 0.25], ["Rh", "8f", 0.0975, 0.1411, 0.6165], ["Si", "4e", 0, 0.0056, 0.25], ["Si", "4e", 0, 0.2828, 0.25], ["Si", "4e", 0, 0.7104, 0.25], ["Si", "8f", 0.1625, 0.3983, 0.1623]], "relaxed_in": "r²SCAN", "starting_structure": "a calculated one from the Alexandria database"}, "values": {"plasma_frequency_eV": 1.98, "rms_fermi_velocity_1e5_m_per_s": 2.98, "resistivity_times_mean_free_path_1e-16_ohm_m2": 42.6, "lowest_plasma_frequency_eV": 1.74, "highest_plasma_frequency_eV": 2.39, "resistivity_times_mean_free_path_along_best_axis_1e-16_ohm_m2": 31.7, "resistivity_times_mean_free_path_along_worst_axis_1e-16_ohm_m2": 52.5}, "ground_state": {"method": "r²SCAN", "program": "dft", "energy_above_hull_meV_per_atom": 7, "magnetic_order": "none"}, "notes_on_the_results": {"notes": ["The plasma frequency is 2.39 eV at 27° from the normal to the ab plane and 1.74 across that direction, with a root mean square of 1.98. On their own k-mesh, these sums have 0.28 states per eV and atom at the Fermi level.", "The resistivity times λ is 31.7 × 10⁻¹⁶ Ω m² at 26° from [101], 50.4 along b and 52.5 at 15° from [10−1], with a harmonic mean of 42.6."]}, "run_times": {"this_property": ["r²SCAN single point with band energies, 13 runs (20 atoms, 144 k-points): from 14 s (bands at 73 k-points) to 59 s (bands at 491 k-points) on 16 vCPUs, summing to 8.3 min.", "BoltzTraP2, band interpolation and Boltzmann transport, 4 runs (20 atoms, 8 bands): from 3 s (73 irreducible k-points) to 9 s (1,316 irreducible k-points) on 4 vCPUs (AMD EPYC), summing to 18 s.", "BoltzTraP2, band interpolation and Boltzmann transport (20 atoms, 8 bands, 3,857 irreducible k-points): 67 s on 32 vCPUs (AMD EPYC).", "Together these used 2.8 vCPU-hours."]}}